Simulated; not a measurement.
{"formula": "Sr4SnSbO", "space_group": "Cmcm", "property": "relaxed structure and formation energy", "method": {"name": "r²SCAN+rVV10", "program": "dft"}, "notes": ["A learned potential took the relaxation's first steps, and DFT finished it. No distortion of lower symmetry was looked for, except any that an order of spins or orbitals brings, so the crystal may be unstable against one.", "The values with spin–orbit coupling rest on a further run, with no atom moved and the spins started along c. All the others leave it out.", "The hull is built from a list of measured and predicted phases of these elements, in the same method. Most of those were relaxed by a learned potential and then loosely by DFT, which in a few left the potential's cell as it was.", "The states at the Fermi level are averaged over about 0.1 eV.", "A label such as Sr1 counts that element's sites, in the structure's order.", "Our list of phases has no other structure of this formula, so none was compared."], "caution": "Some of these results are doubtful; see the notes after them.", "structure": {"cell": {"a": 7.089, "b": 17.127, "c": 7.068}, "sites": [["Sr", "4c", 0, 0.0805, 0.25], ["Sr", "4c", 0, 0.4137, 0.25], ["Sr", "8d", 0.25, 0.25, 0], ["Sn", "4c", 0, 0.6115, 0.25], ["Sb", "4c", 0, 0.8856, 0.25], ["O", "4c", 0, 0.2548, 0.25]], "relaxed_in": "r²SCAN+rVV10", "before_relaxation": {"source": "a calculated one from the Alexandria database", "space_group": "Cmcm", "cell": {"a": 7.117, "b": 17.523, "c": 7.104}, "sites": [["Sr", "4c", 0, 0.077, 0.25], ["Sr", "4c", 0, 0.4133, 0.25], ["Sr", "8d", 0.25, 0.25, 0], ["Sn", "4c", 0, 0.6113, 0.25], ["Sb", "4c", 0, 0.8859, 0.25], ["O", "4c", 0, 0.259, 0.25]]}}, "values": {"formation_energy_eV_per_atom": -1.563, "energy_above_hull_meV_per_atom": 99, "cohesive_energy_eV_per_atom": 3.98, "band_gap_eV": 0.0, "states_at_fermi_level_per_eV_per_atom": 0.48, "unenhanced_sommerfeld_coefficient_mJ_per_K2_per_mol_of_atoms": 1.13, "density_g_per_cm3": 4.7, "volume_Å3_per_atom": 30.65, "magnetic_order": "antiferromagnetic", "kind_of_order_is_decided_in_this_method": false, "net_moment_μB_per_formula_unit": 0.0, "formation_energy_with_spin_orbit_eV_per_atom": -1.567, "band_gap_with_spin_orbit_eV": 0.0, "states_at_fermi_level_with_spin_orbit_per_eV_per_atom": 0.49, "dimensions_of_bonding": 3, "is_polar": false, "nearest_neighbours_Å": {"Sr–O": 2.5, "Sr–Sb": 3.34, "Sr–Sn": 3.39}, "neighbours": {"Sr1": "1 O at 2.98 Å, 3 Sb (1 at 3.34 and 2 at 3.58 Å) and 2 Sn at 3.58 Å", "Sr2": "1 O at 2.72 Å, 3 Sn (1 at 3.39 and 2 at 3.56 Å) and 2 Sb at 3.58 Å", "Sr3": "2 O at 2.50 Å (180° apart), 2 Sb at 3.41 Å and 2 Sn at 3.45 Å", "Sn": "9 Sr at 3.39 to 3.58 Å", "Sb": "9 Sr (1 at 3.34, 4 at 3.41 and 4 at 3.58 Å)", "O": "6 Sr (4 at 2.50, 1 at 2.72 and 1 at 2.98 Å) [OSr₆ octahedron, uneven bonds]"}, "shortest_distances_of_other_pairs_Å": {"Sr–Sr": 3.53}, "lowest_mixture_of_other_formulas": [{"formula": "Sr4Sb2O", "space_group": "I4/mmm", "share_of_atoms": 0.5, "formation_energy_eV_per_atom": -1.845, "structure_is_from": "the Materials Project"}, {"formula": "Sr3SnO", "space_group": "Pm-3m", "share_of_atoms": 0.357, "formation_energy_eV_per_atom": -1.744, "structure_is_from": "the Materials Project"}, {"formula": "SrSn", "space_group": "Cmcm", "share_of_atoms": 0.143, "formation_energy_eV_per_atom": -0.819, "structure_is_from": "the Materials Project"}], "energy_above_that_mixture_meV_per_atom": 99}, "notes_on_the_results": {"notes": ["The formation energy is relative to fcc Sr (ferromagnetic in r²SCAN+rVV10, unlike the real metal; the moments lower that metal by about 8 meV per Sr atom), grey Sn, rhombohedral Sb and O₂ molecules.", "The magnetic order is undecided, since the lowest states are too close to rank with confidence. DFT often gives a metal weak moments that the real one lacks, so this one's may not be real."], "on_the_method": {"known_error": "On compounds with a large volume per atom in our tests, it missed measured formation enthalpies by 0.06 eV per atom and volumes by 1.7% on average. Its competing phases and elements may have used any of our builds. Put on one zero, their energies agreed within 0.13 meV per atom in nine of ten, but about one magnetic run in fifty ended in another state."}}, "run_times": {"relaxation_and_ground_state": ["The learned potential PET-MAD, first guess at the structure, which DFT may not use (14 atoms): 10 s on 4 vCPUs (AMD EPYC).", "r²SCAN+rVV10 single point, 2 runs (14 atoms): 23 s (72 k-points, light settings) and 27 s (24 k-points, spin-polarised) on 4 vCPUs (Intel Xeon).", "r²SCAN+rVV10 single point, 12 runs (spin-polarised): from 12 s (28 atoms, 45 k-points, light settings) to 36 s (28 atoms, 36 k-points, light settings) on 16 vCPUs, summing to 4.5 min.", "r²SCAN+rVV10 relaxation, 2 runs (spin-polarised): 43 s (28 atoms, 100 k-points, 4 steps) and 45 s (14 atoms, 120 k-points, 6 steps) on 16 vCPUs.", "r²SCAN+rVV10 single point with band energies (28 atoms, 100 k-points, bands at 86 k-points, spin-polarised): 75 s on 16 vCPUs (AMD EPYC).", "r²SCAN+rVV10 single point with density of states (28 atoms, 24 k-points, 192-point k-mesh for the density of states, spin-polarised): 70 s on 16 vCPUs (Intel Xeon).", "r²SCAN+rVV10+SOC single point with density of states (28 atoms, 24 k-points, 192-point k-mesh for the density of states): 5.1 min on 16 vCPUs (Intel Xeon).", "Together these used 3.7 vCPU-hours."]}}